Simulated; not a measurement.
{"formula": "Sn2OClF", "space_group": "Cmme", "property": "spin–orbit splittings at the band edges", "method": {"name": "r²SCAN with spin–orbit coupling", "program": "dft", "known_error": "In our tests on 11 semiconductors with no atom heavier than tellurium, r²SCAN's split-off energies were typically 5% under the measured ones (in Carrier and Wei, arXiv:cond-mat/0403409), while its gaps are usually too narrow, and its spin splittings have had only one test against measurement (Sakano et al., arXiv:1205.3005)."}, "notes": ["The bands, and so the gap, were made self-consistent with spin–orbit coupling, with no atom moved.", "The crystal has an inversion, which with time reversal keeps every level twofold, so no band's spins are split.", "Coordinates of k are in the reciprocal axes of the conventional cell.", "The remaining notes are on the crystal's structure and ground state.", "The gap in r²SCAN is typically 20 to 30% too narrow, by our tests."], "structure": {"cell": {"a": 5.621, "b": 12.229, "c": 5.664}, "sites": [["Sn", "8m", 0, 0.1023, 0.217], ["O", "4a", 0.25, 0, 0], ["Cl", "4g", 0, 0.25, 0.7882], ["F", "4b", 0.25, 0, 0.5]], "relaxed_in": "r²SCAN", "starting_structure": "a calculated one, made by putting other elements into a structure from the Materials Project or the Crystallography Open Database and relaxing it with the learned potential PET-OMat"}, "values": {"r²SCAN_gap_without_the_coupling_eV": 2.22, "r²SCAN_gap_with_the_coupling_eV": 2.2, "valence_top_at": "near k = (0.25, 0, 0.02)", "conduction_bottom_at": "Γ", "valence_spin_splitting_meV": 0, "valence_spin_splitting_coefficient_α_eV_Å": 0, "conduction_spin_splitting_meV": 0, "conduction_spin_splitting_coefficient_α_eV_Å": 0}, "ground_state": {"method": "r²SCAN", "program": "dft", "energy_above_hull_meV_per_atom": 39, "magnetic_order": "none"}, "notes_on_the_results": {"notes": ["Without the coupling, neither edge is a threefold level that lies clear of the other bands, so no split-off energy is given."]}, "run_times": {"this_property": ["r²SCAN+SOC single point with band energies (10 atoms, 48 k-points, with a search for the band edges over many further k-points): 12 s on 16 vCPUs (Intel Xeon)."]}}